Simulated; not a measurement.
{"material": "amorphous Ge₄₆In₆Se₄₈", "nominal_atomic_percent": {"Ge": 46.0, "In": 6.0, "Se": 48.0}, "how_its_cells_were_made": "A learned potential (a NEP) cooled 6 melts of about 100 atoms (starting temperature 1200 K) at 0.7 K/ps, under 0.3 GPa, and another, PET-MAD, annealed them. VASP, in r²SCAN+rVV10 without spin, then relaxed each glass's atoms and volume at 0 K. The melts were cooled under a load, which was chosen to bring six trial glasses near their measured densities. So fast a quench leaves more disorder than a real glass has, and the composition may really crystallise or unmix.", "cell": "Number 1 of 6. One cell's values scatter about the glass's.", "atoms_in_the_cell": {"Ge": 46, "In": 6, "Se": 48}, "structure": {"method": "A learned potential's quench, last relaxed in r²SCAN+rVV10 by our DFT code.", "cubic_cell_side_angstrom": 13.786, "positions_angstrom": {"Ge": [[1.26, 12.76, 2.4], [3.63, 12.06, 13.39], [1.09, 12.97, 12.61], [6.1, 6.92, 13.37], [9.21, 12.37, 4.58], [7.25, 6.77, 1.96], [7.51, 10.48, 11.98], [13.08, 8.56, 11.41], [10.68, 5.99, 1.28], [5.79, 8.7, 11.62], [11.67, 11.69, 4.97], [5.58, 1.42, 12.64], [7.76, 9.25, 2.13], [0.2, 4.33, 1.5], [7.49, 10.59, 4.18], [11.33, 13.46, 11.98], [9.4, 1.83, 7.05], [5.68, 13.64, 5.83], [0.04, 11.07, 3.84], [11.47, 1.57, 13.66], [8.49, 1.89, 10.96], [8.37, 5.44, 0.07], [2.6, 2.33, 8.44], [8.47, 5.11, 7.58], [7.61, 6.86, 6.06], [5.06, 6.03, 2.97], [1.21, 9.64, 0.77], [6.9, 9.27, 6.19], [0.43, 5.53, 13.17], [10.94, 9.99, 11.49], [5.25, 6.33, 5.44], [8.2, 12.08, 9.96], [6.34, 13.52, 2.32], [2.93, 8.67, 9.16], [9.0, 1.86, 0.87], [9.48, 0.59, 3.05], [2.04, 7.66, 4.04], [10.88, 7.45, 3.41], [4.28, 13.37, 9.16], [0.71, 3.47, 11.65], [13.6, 9.16, 7.01], [4.34, 4.98, 10.27], [8.75, 7.88, 9.51], [1.42, 5.13, 3.48], [0.13, 1.5, 13.1], [6.69, 10.44, 8.45]], "In": [[1.26, 13.15, 6.63], [3.94, 2.75, 4.87], [2.5, 7.24, 13.32], [12.56, 1.82, 4.3], [0.15, 5.8, 8.58], [10.86, 4.69, 10.01]], "Se": [[2.93, 10.95, 1.93], [12.02, 6.51, 13.07], [10.17, 10.69, 9.36], [6.07, 8.11, 9.29], [5.41, 11.78, 4.01], [9.99, 2.4, 4.63], [10.78, 4.66, 7.34], [11.4, 9.74, 6.38], [2.21, 6.4, 10.04], [4.41, 5.28, 12.81], [7.9, 0.38, 12.99], [2.99, 2.89, 10.91], [10.15, 9.43, 2.07], [11.84, 0.14, 2.38], [8.18, 5.41, 9.97], [9.01, 8.44, 12.02], [7.33, 3.25, 6.81], [0.54, 9.7, 9.23], [11.7, 3.87, 1.95], [13.21, 12.39, 10.9], [2.94, 0.3, 4.92], [4.32, 0.39, 0.88], [12.5, 13.68, 6.34], [5.22, 13.01, 11.27], [8.28, 13.23, 6.62], [6.75, 10.77, 0.54], [0.13, 6.93, 6.28], [10.23, 3.33, 12.17], [3.39, 9.28, 11.69], [6.25, 1.65, 4.05], [0.61, 3.52, 5.13], [4.49, 11.4, 7.85], [4.58, 8.61, 5.8], [8.73, 6.15, 4.04], [13.78, 8.8, 2.81], [1.44, 10.56, 5.81], [11.91, 7.15, 9.67], [3.8, 4.79, 6.53], [10.22, 11.62, 13.07], [7.29, 3.57, 1.2], [13.59, 11.71, 0.54], [10.22, 0.42, 9.99], [1.87, 13.7, 9.15], [13.33, 3.41, 9.5], [3.68, 7.78, 2.05], [5.03, 1.64, 8.31], [3.58, 4.11, 2.56], [1.24, 2.18, 1.32]]}}, "density": {"method": "The volume that VASP's r²SCAN+rVV10 gave after the learned potential's quench.", "known_error": "It was about 4% under the measured density in 32 chalcogenide glasses and films.", "g_per_cm3": 4.96}, "thermal_conductivity": {"method": "Calculated by the harmonic theory of Allen and Feldman, in r²SCAN+rVV10 without spin, by our plane-wave PAW DFT code. That relaxed the cell's atoms again at its volume, to 0.003 eV/Å, and found its force constants by perturbation theory, at 300 eV and Γ. They were interpolated to 4×4×4 wavevectors. The long-ranged forces of the Born charges are left out in this cell, where the filled and empty levels at that k-point, which may be a defect's, lie within 0.5 eV, and the levels there are smeared by 0.05 eV. A mode's diffusivity sums its couplings to the others by the heat flux, and we gave that sum's delta function a Gaussian's standard deviation of 0.43 meV, which is four spacings of the lower half of the modes. The modes have Bose–Einstein statistics, and the structure is frozen at every temperature. Anharmonicity, the long free paths of sound waves, any electrons' heat and a film's interfaces are left out.", "known_error": "It usually reads low, and it failed its check on changes. For about 35 chalcogenide glasses and films at room temperature, it gave a median of about 0.75 of the measured value, and 0.6 to 1.15 for eight in ten. Most bulk selenides read about 0.7, as did Ge₂Sb₂Te₅, the best-measured film, while one laboratory's films and two Te-rich glasses mostly read high. It followed the changes among bulk Ge–Ga–Se glasses, but among like tellurides it did worse than assuming none. Other temperatures are unchecked, and many such glasses soften or crystallise below 600 K.", "at_300_k_w_per_m_k": 0.217, "along_x_y_and_z_at_300_k_w_per_m_k": [0.207, 0.238, 0.206], "by_temperature_w_per_m_k": {"100 K": 0.191, "150 K": 0.206, "200 K": 0.212, "250 K": 0.215, "300 K": 0.217, "400 K": 0.219, "500 K": 0.219, "600 K": 0.22}}, "run_times": ["r²SCAN+rVV10 relaxation, perturbation theory and Allen–Feldman sums in our DFT code (100 atoms): 857 s on 16 vCPUs (AMD EPYC)."]}